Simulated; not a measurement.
{"series": "the step X• + H₂ → X–H + H (X is the site's own atom), at the dangling bonds in a stack of SiO₂ on the polar faces of 4H-SiC (model 2)", "what_changes": "the site", "about": "These values are gathered from the members' own records, and the series may have further members that aren't given here. A pair of members is compared in the methods that have both. The methods disagree on it if two put it in opposite orders, each by more than any stated margin, and it's otherwise too close to tell if one is within that margin. Signs are counted likewise. A percentage is null where the mean size is within the margin. Agreement between methods doesn't show that they're right.", "quantities": [{"quantity": "the barrier from the start, in eV", "methods_and_checks": ["Plane-wave PAW DFT, with waves that fade out about a cutoff of 510 eV and end at 561, the one k-point (¼, ¼, ¼) and 0.01 eV of Gaussian smearing. A learned potential proposed each route, and r²SCAN and HSE06 each relaxed its ends and its elastic band, unless a member's note says otherwise. The other hybrids are single points on HSE06's path, and the other functionals on r²SCAN's. Each member has its own lowest route, so the partner atoms can differ, as well as what the series changes. A route has a start and an end. Each is this route's own local minimum, with the reactants or the products side by side, and their lowest form can lie well under it. A site alone was relaxed once from the clean stack's structure, with no search for lower forms. Against 10 measured activation energies of H₂'s reaction with dangling bonds and of the H's loss, with zero-point terms, HSE06 was 0.35 eV off on average (16% of their size). That missed our marks, but beat predicting no change between like cases. The others' mean misses were: HISS 0.36 eV (17%), r²SCAN 0.39 eV (18%). At the Si and Ge of a channel, its barriers counted from H₂ in the gas were on average 0.33 eV too low (21%), and its energies to free an H atom 0.48 eV too high (18%). Some of the measured barriers count from H₂ dissolved in the oxide, which could move that first error by 0.1 eV (6%) either way. Those are all in Si, SiGe, SiC or SiO₂, and no other material's, passivant's or step's energy was checked. On SiO₂ on the polar faces of 4H-SiC (model 2): The disorder of so small a cell leaves a built-in field of about 0.6 V/nm in the film, in HSE06, which shifts its levels with depth."], "members": [{"member": "a dangling bond on C, backed by three Si (a C adatom over a second-layer C), at H182, 0.5 Å into the amorphous SiO₂ from interface 1, the Si face, (0001), of 4H-SiC under SiO₂", "note": "In HSE06 and r²SCAN the H that is given off ends bonded to Si179, and not as a free atom.", "HSE06": 0.21, "HISS": 0.3, "LC-ωPBE": 0.34, "r²SCAN": 0.24, "r²SCAN+rVV10": 0.24, "RPBE": 0.15}, {"member": "a dangling bond on C, backed by three Si, at H185, 0.8 Å into the 4H-SiC from interface 2, the C face, (000-1), of 4H-SiC under SiO₂", "HSE06": 0.94, "HISS": 0.96, "LC-ωPBE": 0.99, "r²SCAN": 0.81, "r²SCAN+rVV10": 0.79, "RPBE": 0.99}, {"member": "a dangling bond on C, backed by three Si, at H187, 0.8 Å into the 4H-SiC from interface 2, the C face, (000-1), of 4H-SiC under SiO₂", "note": "In HSE06 the start lies under 0.03 eV below the top, and so is hardly a minimum.", "HSE06": 0.03, "HISS": 0.1, "LC-ωPBE": 0.07, "r²SCAN": 0.03, "r²SCAN+rVV10": 0.03, "RPBE": 0.0}, {"member": "a dangling bond on C, backed by three Si, at H188, 0.8 Å into the 4H-SiC from interface 2, the C face, (000-1), of 4H-SiC under SiO₂", "note": "In HSE06 and r²SCAN the start lies under 0.03 eV below the top, and so is hardly a minimum.", "HSE06": 0.01, "HISS": 0.06, "LC-ωPBE": 0.04, "r²SCAN": 0.02, "r²SCAN+rVV10": 0.01, "RPBE": 0.0}, {"member": "a dangling bond on C, backed by three Si, at H189, 0.8 Å into the 4H-SiC from interface 2, the C face, (000-1), of 4H-SiC under SiO₂", "HSE06": 0.4, "HISS": 0.49, "LC-ωPBE": 0.49, "r²SCAN": 0.42, "r²SCAN+rVV10": 0.41, "RPBE": 0.45}, {"member": "a dangling bond on Si, backed by three C, at H183, 0.7 Å into the 4H-SiC from interface 1, the Si face, (0001), of 4H-SiC under SiO₂", "note": "In r²SCAN the end lies under 0.03 eV below the top, and so is hardly a minimum.", "HSE06": 0.61, "HISS": 0.6, "LC-ωPBE": 0.56, "r²SCAN": 0.58, "r²SCAN+rVV10": 0.57, "RPBE": 0.7}], "agreement": {"margin": 0.05, "all methods": {"on_each_member's_sign": {"agree": 4, "disagree": 0, "too_close_to_tell": 2}, "on_each_pair's_order": {"agree": 14, "disagree": 0, "too_close_to_tell": 1}}, "HISS against HSE06": {"on_each_member's_sign": {"agree": 4, "disagree": 0, "too_close_to_tell": 2}, "on_each_pair's_order": {"agree": 14, "disagree": 0, "too_close_to_tell": 1}, "mean_difference": 0.0517, "mean_absolute_difference_as_percent_of_the_mean_size": 15.0, "mean_absolute_difference_in_changes_between_members_as_percent_of_their_mean_size": 11.1}, "LC-ωPBE against HSE06": {"on_each_member's_sign": {"agree": 4, "disagree": 0, "too_close_to_tell": 2}, "on_each_pair's_order": {"agree": 14, "disagree": 0, "too_close_to_tell": 1}, "mean_difference": 0.0483, "mean_absolute_difference_as_percent_of_the_mean_size": 17.7, "mean_absolute_difference_in_changes_between_members_as_percent_of_their_mean_size": 16.6}, "r²SCAN against HSE06": {"on_each_member's_sign": {"agree": 4, "disagree": 0, "too_close_to_tell": 2}, "on_each_pair's_order": {"agree": 14, "disagree": 0, "too_close_to_tell": 1}, "mean_difference": -0.0167, "mean_absolute_difference_as_percent_of_the_mean_size": 10.0, "mean_absolute_difference_in_changes_between_members_as_percent_of_their_mean_size": 14.6}, "r²SCAN+rVV10 against HSE06": {"on_each_member's_sign": {"agree": 4, "disagree": 0, "too_close_to_tell": 2}, "on_each_pair's_order": {"agree": 14, "disagree": 0, "too_close_to_tell": 1}, "mean_difference": -0.025, "mean_absolute_difference_as_percent_of_the_mean_size": 10.5, "mean_absolute_difference_in_changes_between_members_as_percent_of_their_mean_size": 16.0}, "RPBE against HSE06": {"on_each_member's_sign": {"agree": 4, "disagree": 0, "too_close_to_tell": 2}, "on_each_pair's_order": {"agree": 14, "disagree": 0, "too_close_to_tell": 1}, "mean_difference": 0.015, "mean_absolute_difference_as_percent_of_the_mean_size": 13.2, "mean_absolute_difference_in_changes_between_members_as_percent_of_their_mean_size": 16.0}}}, {"quantity": "the reverse barrier, in eV", "methods_and_checks": ["Plane-wave PAW DFT, with waves that fade out about a cutoff of 510 eV and end at 561, the one k-point (¼, ¼, ¼) and 0.01 eV of Gaussian smearing. A learned potential proposed each route, and r²SCAN and HSE06 each relaxed its ends and its elastic band, unless a member's note says otherwise. The other hybrids are single points on HSE06's path, and the other functionals on r²SCAN's. Each member has its own lowest route, so the partner atoms can differ, as well as what the series changes. A route has a start and an end. Each is this route's own local minimum, with the reactants or the products side by side, and their lowest form can lie well under it. A site alone was relaxed once from the clean stack's structure, with no search for lower forms. Against 10 measured activation energies of H₂'s reaction with dangling bonds and of the H's loss, with zero-point terms, HSE06 was 0.35 eV off on average (16% of their size). That missed our marks, but beat predicting no change between like cases. The others' mean misses were: HISS 0.36 eV (17%), r²SCAN 0.39 eV (18%). At the Si and Ge of a channel, its barriers counted from H₂ in the gas were on average 0.33 eV too low (21%), and its energies to free an H atom 0.48 eV too high (18%). Some of the measured barriers count from H₂ dissolved in the oxide, which could move that first error by 0.1 eV (6%) either way. Those are all in Si, SiGe, SiC or SiO₂, and no other material's, passivant's or step's energy was checked. On SiO₂ on the polar faces of 4H-SiC (model 2): The disorder of so small a cell leaves a built-in field of about 0.6 V/nm in the film, in HSE06, which shifts its levels with depth."], "members": [{"member": "a dangling bond on C, backed by three Si (a C adatom over a second-layer C), at H182, 0.5 Å into the amorphous SiO₂ from interface 1, the Si face, (0001), of 4H-SiC under SiO₂", "note": "In HSE06 and r²SCAN the H that is given off ends bonded to Si179, and not as a free atom.", "HSE06": 2.95, "HISS": 3.27, "LC-ωPBE": 3.32, "r²SCAN": 2.9, "r²SCAN+rVV10": 2.88, "RPBE": 2.56}, {"member": "a dangling bond on C, backed by three Si, at H185, 0.8 Å into the 4H-SiC from interface 2, the C face, (000-1), of 4H-SiC under SiO₂", "HSE06": 0.76, "HISS": 0.82, "LC-ωPBE": 0.93, "r²SCAN": 0.61, "r²SCAN+rVV10": 0.62, "RPBE": 0.75}, {"member": "a dangling bond on C, backed by three Si, at H187, 0.8 Å into the 4H-SiC from interface 2, the C face, (000-1), of 4H-SiC under SiO₂", "note": "In HSE06 the start lies under 0.03 eV below the top, and so is hardly a minimum.", "HSE06": 0.27, "HISS": 0.34, "LC-ωPBE": 0.41, "r²SCAN": 0.21, "r²SCAN+rVV10": 0.22, "RPBE": 0.16}, {"member": "a dangling bond on C, backed by three Si, at H188, 0.8 Å into the 4H-SiC from interface 2, the C face, (000-1), of 4H-SiC under SiO₂", "note": "In HSE06 and r²SCAN the start lies under 0.03 eV below the top, and so is hardly a minimum.", "HSE06": 0.16, "HISS": 0.24, "LC-ωPBE": 0.31, "r²SCAN": 0.12, "r²SCAN+rVV10": 0.12, "RPBE": 0.04}, {"member": "a dangling bond on C, backed by three Si, at H189, 0.8 Å into the 4H-SiC from interface 2, the C face, (000-1), of 4H-SiC under SiO₂", "HSE06": 0.43, "HISS": 0.53, "LC-ωPBE": 0.61, "r²SCAN": 0.34, "r²SCAN+rVV10": 0.35, "RPBE": 0.28}, {"member": "a dangling bond on Si, backed by three C, at H183, 0.7 Å into the 4H-SiC from interface 1, the Si face, (0001), of 4H-SiC under SiO₂", "note": "In r²SCAN the end lies under 0.03 eV below the top, and so is hardly a minimum.", "HSE06": 0.04, "HISS": 0.1, "LC-ωPBE": 0.11, "r²SCAN": 0.01, "r²SCAN+rVV10": 0.02, "RPBE": 0.0}], "agreement": {"margin": 0.05, "all methods": {"on_each_member's_sign": {"agree": 4, "disagree": 0, "too_close_to_tell": 2}, "on_each_pair's_order": {"agree": 14, "disagree": 0, "too_close_to_tell": 1}}, "HISS against HSE06": {"on_each_member's_sign": {"agree": 5, "disagree": 0, "too_close_to_tell": 1}, "on_each_pair's_order": {"agree": 15, "disagree": 0}, "mean_difference": 0.115, "mean_absolute_difference_as_percent_of_the_mean_size": 15.0, "mean_absolute_difference_in_changes_between_members_as_percent_of_their_mean_size": 8.7}, "LC-ωPBE against HSE06": {"on_each_member's_sign": {"agree": 5, "disagree": 0, "too_close_to_tell": 1}, "on_each_pair's_order": {"agree": 15, "disagree": 0}, "mean_difference": 0.18, "mean_absolute_difference_as_percent_of_the_mean_size": 23.4, "mean_absolute_difference_in_changes_between_members_as_percent_of_their_mean_size": 9.9}, "r²SCAN against HSE06": {"on_each_member's_sign": {"agree": 5, "disagree": 0, "too_close_to_tell": 1}, "on_each_pair's_order": {"agree": 15, "disagree": 0}, "mean_difference": -0.07, "mean_absolute_difference_as_percent_of_the_mean_size": 9.1, "mean_absolute_difference_in_changes_between_members_as_percent_of_their_mean_size": 4.6}, "r²SCAN+rVV10 against HSE06": {"on_each_member's_sign": {"agree": 5, "disagree": 0, "too_close_to_tell": 1}, "on_each_pair's_order": {"agree": 15, "disagree": 0}, "mean_difference": -0.0667, "mean_absolute_difference_as_percent_of_the_mean_size": 8.7, "mean_absolute_difference_in_changes_between_members_as_percent_of_their_mean_size": 4.5}, "RPBE against HSE06": {"on_each_member's_sign": {"agree": 4, "disagree": 0, "too_close_to_tell": 2}, "on_each_pair's_order": {"agree": 14, "disagree": 0, "too_close_to_tell": 1}, "mean_difference": -0.137, "mean_absolute_difference_as_percent_of_the_mean_size": 17.8, "mean_absolute_difference_in_changes_between_members_as_percent_of_their_mean_size": 13.6}}}, {"quantity": "the reaction energy, in eV", "methods_and_checks": ["Plane-wave PAW DFT, with waves that fade out about a cutoff of 510 eV and end at 561, the one k-point (¼, ¼, ¼) and 0.01 eV of Gaussian smearing. A learned potential proposed each route, and r²SCAN and HSE06 each relaxed its ends and its elastic band, unless a member's note says otherwise. The other hybrids are single points on HSE06's path, and the other functionals on r²SCAN's. Each member has its own lowest route, so the partner atoms can differ, as well as what the series changes. A route has a start and an end. Each is this route's own local minimum, with the reactants or the products side by side, and their lowest form can lie well under it. A site alone was relaxed once from the clean stack's structure, with no search for lower forms. Against 10 measured activation energies of H₂'s reaction with dangling bonds and of the H's loss, with zero-point terms, HSE06 was 0.35 eV off on average (16% of their size). That missed our marks, but beat predicting no change between like cases. The others' mean misses were: HISS 0.36 eV (17%), r²SCAN 0.39 eV (18%). At the Si and Ge of a channel, its barriers counted from H₂ in the gas were on average 0.33 eV too low (21%), and its energies to free an H atom 0.48 eV too high (18%). Some of the measured barriers count from H₂ dissolved in the oxide, which could move that first error by 0.1 eV (6%) either way. Those are all in Si, SiGe, SiC or SiO₂, and no other material's, passivant's or step's energy was checked. On SiO₂ on the polar faces of 4H-SiC (model 2): The disorder of so small a cell leaves a built-in field of about 0.6 V/nm in the film, in HSE06, which shifts its levels with depth."], "members": [{"member": "a dangling bond on C, backed by three Si (a C adatom over a second-layer C), at H182, 0.5 Å into the amorphous SiO₂ from interface 1, the Si face, (0001), of 4H-SiC under SiO₂", "note": "In HSE06 and r²SCAN the H that is given off ends bonded to Si179, and not as a free atom.", "HSE06": -2.74, "HISS": -2.96, "LC-ωPBE": -2.98, "r²SCAN": -2.66, "r²SCAN+rVV10": -2.63, "RPBE": -2.41}, {"member": "a dangling bond on C, backed by three Si, at H185, 0.8 Å into the 4H-SiC from interface 2, the C face, (000-1), of 4H-SiC under SiO₂", "HSE06": 0.17, "HISS": 0.14, "LC-ωPBE": 0.06, "r²SCAN": 0.2, "r²SCAN+rVV10": 0.17, "RPBE": 0.24}, {"member": "a dangling bond on C, backed by three Si, at H187, 0.8 Å into the 4H-SiC from interface 2, the C face, (000-1), of 4H-SiC under SiO₂", "note": "In HSE06 the start lies under 0.03 eV below the top, and so is hardly a minimum.", "HSE06": -0.25, "HISS": -0.24, "LC-ωPBE": -0.34, "r²SCAN": -0.17, "r²SCAN+rVV10": -0.19, "RPBE": -0.16}, {"member": "a dangling bond on C, backed by three Si, at H188, 0.8 Å into the 4H-SiC from interface 2, the C face, (000-1), of 4H-SiC under SiO₂", "note": "In HSE06 and r²SCAN the start lies under 0.03 eV below the top, and so is hardly a minimum.", "HSE06": -0.15, "HISS": -0.17, "LC-ωPBE": -0.27, "r²SCAN": -0.1, "r²SCAN+rVV10": -0.11, "RPBE": -0.04}, {"member": "a dangling bond on C, backed by three Si, at H189, 0.8 Å into the 4H-SiC from interface 2, the C face, (000-1), of 4H-SiC under SiO₂", "HSE06": -0.03, "HISS": -0.04, "LC-ωPBE": -0.12, "r²SCAN": 0.08, "r²SCAN+rVV10": 0.06, "RPBE": 0.17}, {"member": "a dangling bond on Si, backed by three C, at H183, 0.7 Å into the 4H-SiC from interface 1, the Si face, (0001), of 4H-SiC under SiO₂", "note": "In r²SCAN the end lies under 0.03 eV below the top, and so is hardly a minimum.", "HSE06": 0.57, "HISS": 0.51, "LC-ωPBE": 0.45, "r²SCAN": 0.56, "r²SCAN+rVV10": 0.55, "RPBE": 0.7}], "agreement": {"margin": 0.05, "all methods": {"on_each_member's_sign": {"agree": 4, "disagree": 1, "too_close_to_tell": 1}, "on_each_pair's_order": {"agree": 15, "disagree": 0}}, "HISS against HSE06": {"on_each_member's_sign": {"agree": 5, "disagree": 0, "too_close_to_tell": 1}, "on_each_pair's_order": {"agree": 15, "disagree": 0}, "mean_difference": -0.055, "mean_absolute_difference_as_percent_of_the_mean_size": 9.0, "mean_absolute_difference_in_changes_between_members_as_percent_of_their_mean_size": 7.3}, "LC-ωPBE against HSE06": {"on_each_member's_sign": {"agree": 5, "disagree": 0, "too_close_to_tell": 1}, "on_each_pair's_order": {"agree": 15, "disagree": 0}, "mean_difference": -0.128, "mean_absolute_difference_as_percent_of_the_mean_size": 19.7, "mean_absolute_difference_in_changes_between_members_as_percent_of_their_mean_size": 4.7}, "r²SCAN against HSE06": {"on_each_member's_sign": {"agree": 5, "disagree": 0, "too_close_to_tell": 1}, "on_each_pair's_order": {"agree": 15, "disagree": 0}, "mean_difference": 0.0567, "mean_absolute_difference_as_percent_of_the_mean_size": 9.2, "mean_absolute_difference_in_changes_between_members_as_percent_of_their_mean_size": 4.4}, "r²SCAN+rVV10 against HSE06": {"on_each_member's_sign": {"agree": 5, "disagree": 0, "too_close_to_tell": 1}, "on_each_pair's_order": {"agree": 15, "disagree": 0}, "mean_difference": 0.0467, "mean_absolute_difference_as_percent_of_the_mean_size": 8.2, "mean_absolute_difference_in_changes_between_members_as_percent_of_their_mean_size": 5.2}, "RPBE against HSE06": {"on_each_member's_sign": {"agree": 4, "disagree": 0, "too_close_to_tell": 2}, "on_each_pair's_order": {"agree": 15, "disagree": 0}, "mean_difference": 0.155, "mean_absolute_difference_as_percent_of_the_mean_size": 23.8, "mean_absolute_difference_in_changes_between_members_as_percent_of_their_mean_size": 9.2}}}, {"quantity": "the top's height over the separated reactants, with the site neutral, any molecule in the gas and any carrier at the band edge of 4H-SiC, in eV", "methods_and_checks": ["Plane-wave PAW DFT, with waves that fade out about a cutoff of 510 eV and end at 561, the one k-point (¼, ¼, ¼) and 0.01 eV of Gaussian smearing. A learned potential proposed each route, and r²SCAN and HSE06 each relaxed its ends and its elastic band, unless a member's note says otherwise. The other hybrids are single points on HSE06's path, and the other functionals on r²SCAN's. Each member has its own lowest route, so the partner atoms can differ, as well as what the series changes. A route has a start and an end. Each is this route's own local minimum, with the reactants or the products side by side, and their lowest form can lie well under it. A site alone was relaxed once from the clean stack's structure, with no search for lower forms. Against 10 measured activation energies of H₂'s reaction with dangling bonds and of the H's loss, with zero-point terms, HSE06 was 0.35 eV off on average (16% of their size). That missed our marks, but beat predicting no change between like cases. The others' mean misses were: HISS 0.36 eV (17%), r²SCAN 0.39 eV (18%). At the Si and Ge of a channel, its barriers counted from H₂ in the gas were on average 0.33 eV too low (21%), and its energies to free an H atom 0.48 eV too high (18%). Some of the measured barriers count from H₂ dissolved in the oxide, which could move that first error by 0.1 eV (6%) either way. Those are all in Si, SiGe, SiC or SiO₂, and no other material's, passivant's or step's energy was checked. On SiO₂ on the polar faces of 4H-SiC (model 2): The disorder of so small a cell leaves a built-in field of about 0.6 V/nm in the film, in HSE06, which shifts its levels with depth."], "members": [{"member": "a dangling bond on C, backed by three Si (a C adatom over a second-layer C), at H182, 0.5 Å into the amorphous SiO₂ from interface 1, the Si face, (0001), of 4H-SiC under SiO₂", "note": "In HSE06 and r²SCAN the H that is given off ends bonded to Si179, and not as a free atom.", "HSE06": 0.71, "HISS": 0.76, "LC-ωPBE": 0.84, "r²SCAN": 0.65, "r²SCAN+rVV10": 0.55, "RPBE": 0.93}, {"member": "a dangling bond on C, backed by three Si, at H185, 0.8 Å into the 4H-SiC from interface 2, the C face, (000-1), of 4H-SiC under SiO₂", "HSE06": 0.93, "HISS": 0.94, "LC-ωPBE": 1.0, "r²SCAN": 0.89, "r²SCAN+rVV10": 0.78, "RPBE": 1.3}, {"member": "a dangling bond on C, backed by three Si, at H187, 0.8 Å into the 4H-SiC from interface 2, the C face, (000-1), of 4H-SiC under SiO₂", "note": "In HSE06 the start lies under 0.03 eV below the top, and so is hardly a minimum.", "HSE06": 0.99, "HISS": 1.02, "LC-ωPBE": 1.07, "r²SCAN": 0.96, "r²SCAN+rVV10": 0.85, "RPBE": 1.35}, {"member": "a dangling bond on C, backed by three Si, at H188, 0.8 Å into the 4H-SiC from interface 2, the C face, (000-1), of 4H-SiC under SiO₂", "note": "In HSE06 and r²SCAN the start lies under 0.03 eV below the top, and so is hardly a minimum.", "HSE06": 0.93, "HISS": 0.95, "LC-ωPBE": 1.03, "r²SCAN": 0.89, "r²SCAN+rVV10": 0.79, "RPBE": 1.32}, {"member": "a dangling bond on C, backed by three Si, at H189, 0.8 Å into the 4H-SiC from interface 2, the C face, (000-1), of 4H-SiC under SiO₂", "HSE06": 0.55, "HISS": 0.61, "LC-ωPBE": 0.64, "r²SCAN": 0.48, "r²SCAN+rVV10": 0.36, "RPBE": 0.78}, {"member": "a dangling bond on Si, backed by three C, at H183, 0.7 Å into the 4H-SiC from interface 1, the Si face, (0001), of 4H-SiC under SiO₂", "note": "In r²SCAN the end lies under 0.03 eV below the top, and so is hardly a minimum.", "HSE06": 1.16, "HISS": 1.09, "LC-ωPBE": 1.11, "r²SCAN": 1.06, "r²SCAN+rVV10": 0.95, "RPBE": 1.59}], "agreement": {"margin": 0.05, "all methods": {"on_each_member's_sign": {"agree": 6, "disagree": 0}, "on_each_pair's_order": {"agree": 11, "disagree": 0, "too_close_to_tell": 4}}, "HISS against HSE06": {"on_each_member's_sign": {"agree": 6, "disagree": 0}, "on_each_pair's_order": {"agree": 14, "disagree": 0, "too_close_to_tell": 1}, "mean_difference": 0.0167, "mean_absolute_difference_as_percent_of_the_mean_size": 4.6, "mean_absolute_difference_in_changes_between_members_as_percent_of_their_mean_size": 20.1}, "LC-ωPBE against HSE06": {"on_each_member's_sign": {"agree": 6, "disagree": 0}, "on_each_pair's_order": {"agree": 12, "disagree": 0, "too_close_to_tell": 3}, "mean_difference": 0.07, "mean_absolute_difference_as_percent_of_the_mean_size": 9.9, "mean_absolute_difference_in_changes_between_members_as_percent_of_their_mean_size": 25.7}, "r²SCAN against HSE06": {"on_each_member's_sign": {"agree": 6, "disagree": 0}, "on_each_pair's_order": {"agree": 14, "disagree": 0, "too_close_to_tell": 1}, "mean_difference": -0.0567, "mean_absolute_difference_as_percent_of_the_mean_size": 6.5, "mean_absolute_difference_in_changes_between_members_as_percent_of_their_mean_size": 11.8}, "r²SCAN+rVV10 against HSE06": {"on_each_member's_sign": {"agree": 6, "disagree": 0}, "on_each_pair's_order": {"agree": 14, "disagree": 0, "too_close_to_tell": 1}, "mean_difference": -0.165, "mean_absolute_difference_as_percent_of_the_mean_size": 18.8, "mean_absolute_difference_in_changes_between_members_as_percent_of_their_mean_size": 13.1}, "RPBE against HSE06": {"on_each_member's_sign": {"agree": 6, "disagree": 0}, "on_each_pair's_order": {"agree": 12, "disagree": 0, "too_close_to_tell": 3}, "mean_difference": 0.333, "mean_absolute_difference_as_percent_of_the_mean_size": 38.0, "mean_absolute_difference_in_changes_between_members_as_percent_of_their_mean_size": 39.6}}}, {"quantity": "the reaction energy between the separated reactants and products, in eV", "methods_and_checks": ["Plane-wave PAW DFT, with waves that fade out about a cutoff of 510 eV and end at 561, the one k-point (¼, ¼, ¼) and 0.01 eV of Gaussian smearing. A learned potential proposed each route, and r²SCAN and HSE06 each relaxed its ends and its elastic band, unless a member's note says otherwise. The other hybrids are single points on HSE06's path, and the other functionals on r²SCAN's. Each member has its own lowest route, so the partner atoms can differ, as well as what the series changes. A route has a start and an end. Each is this route's own local minimum, with the reactants or the products side by side, and their lowest form can lie well under it. A site alone was relaxed once from the clean stack's structure, with no search for lower forms. Against 10 measured activation energies of H₂'s reaction with dangling bonds and of the H's loss, with zero-point terms, HSE06 was 0.35 eV off on average (16% of their size). That missed our marks, but beat predicting no change between like cases. The others' mean misses were: HISS 0.36 eV (17%), r²SCAN 0.39 eV (18%). At the Si and Ge of a channel, its barriers counted from H₂ in the gas were on average 0.33 eV too low (21%), and its energies to free an H atom 0.48 eV too high (18%). Some of the measured barriers count from H₂ dissolved in the oxide, which could move that first error by 0.1 eV (6%) either way. Those are all in Si, SiGe, SiC or SiO₂, and no other material's, passivant's or step's energy was checked. On SiO₂ on the polar faces of 4H-SiC (model 2): The disorder of so small a cell leaves a built-in field of about 0.6 V/nm in the film, in HSE06, which shifts its levels with depth."], "members": [{"member": "a dangling bond on C, backed by three Si (a C adatom over a second-layer C), at H182, 0.5 Å into the amorphous SiO₂ from interface 1, the Si face, (0001), of 4H-SiC under SiO₂", "note": "In HSE06 and r²SCAN the H that is given off ends bonded to Si179, and not as a free atom.", "HSE06": -0.15, "HISS": -0.19, "LC-ωPBE": -0.21, "r²SCAN": 0.06, "r²SCAN+rVV10": 0.02, "RPBE": 0.11}, {"member": "a dangling bond on C, backed by three Si, at H185, 0.8 Å into the 4H-SiC from interface 2, the C face, (000-1), of 4H-SiC under SiO₂", "HSE06": 0.16, "HISS": 0.12, "LC-ωPBE": 0.06, "r²SCAN": 0.35, "r²SCAN+rVV10": 0.31, "RPBE": 0.47}, {"member": "a dangling bond on C, backed by three Si, at H187, 0.8 Å into the 4H-SiC from interface 2, the C face, (000-1), of 4H-SiC under SiO₂", "note": "In HSE06 the start lies under 0.03 eV below the top, and so is hardly a minimum.", "HSE06": 0.15, "HISS": 0.11, "LC-ωPBE": 0.05, "r²SCAN": 0.34, "r²SCAN+rVV10": 0.3, "RPBE": 0.45}, {"member": "a dangling bond on C, backed by three Si, at H188, 0.8 Å into the 4H-SiC from interface 2, the C face, (000-1), of 4H-SiC under SiO₂", "note": "In HSE06 and r²SCAN the start lies under 0.03 eV below the top, and so is hardly a minimum.", "HSE06": 0.11, "HISS": 0.07, "LC-ωPBE": 0.02, "r²SCAN": 0.29, "r²SCAN+rVV10": 0.25, "RPBE": 0.39}, {"member": "a dangling bond on C, backed by three Si, at H189, 0.8 Å into the 4H-SiC from interface 2, the C face, (000-1), of 4H-SiC under SiO₂", "HSE06": 0.03, "HISS": 0.01, "LC-ωPBE": -0.06, "r²SCAN": 0.21, "r²SCAN+rVV10": 0.17, "RPBE": 0.29}, {"member": "a dangling bond on Si, backed by three C, at H183, 0.7 Å into the 4H-SiC from interface 1, the Si face, (0001), of 4H-SiC under SiO₂", "note": "In r²SCAN the end lies under 0.03 eV below the top, and so is hardly a minimum.", "HSE06": 0.79, "HISS": 0.69, "LC-ωPBE": 0.67, "r²SCAN": 0.9, "r²SCAN+rVV10": 0.86, "RPBE": 1.07}], "agreement": {"margin": 0.05, "all methods": {"on_each_member's_sign": {"agree": 2, "disagree": 2, "too_close_to_tell": 2}, "on_each_pair's_order": {"agree": 12, "disagree": 0, "too_close_to_tell": 3}}, "HISS against HSE06": {"on_each_member's_sign": {"agree": 5, "disagree": 0, "too_close_to_tell": 1}, "on_each_pair's_order": {"agree": 12, "disagree": 0, "too_close_to_tell": 3}, "mean_difference": -0.0467, "mean_absolute_difference_as_percent_of_the_mean_size": 20.1, "mean_absolute_difference_in_changes_between_members_as_percent_of_their_mean_size": 7.8}, "LC-ωPBE against HSE06": {"on_each_member's_sign": {"agree": 3, "disagree": 0, "too_close_to_tell": 3}, "on_each_pair's_order": {"agree": 12, "disagree": 0, "too_close_to_tell": 3}, "mean_difference": -0.0933, "mean_absolute_difference_as_percent_of_the_mean_size": 40.3, "mean_absolute_difference_in_changes_between_members_as_percent_of_their_mean_size": 6.6}, "r²SCAN against HSE06": {"on_each_member's_sign": {"agree": 4, "disagree": 1, "too_close_to_tell": 1}, "on_each_pair's_order": {"agree": 12, "disagree": 0, "too_close_to_tell": 3}, "mean_difference": 0.177, "mean_absolute_difference_as_percent_of_the_mean_size": 76.3, "mean_absolute_difference_in_changes_between_members_as_percent_of_their_mean_size": 10.5}, "r²SCAN+rVV10 against HSE06": {"on_each_member's_sign": {"agree": 4, "disagree": 0, "too_close_to_tell": 2}, "on_each_pair's_order": {"agree": 12, "disagree": 0, "too_close_to_tell": 3}, "mean_difference": 0.137, "mean_absolute_difference_as_percent_of_the_mean_size": 59.0, "mean_absolute_difference_in_changes_between_members_as_percent_of_their_mean_size": 10.5}, "RPBE against HSE06": {"on_each_member's_sign": {"agree": 4, "disagree": 1, "too_close_to_tell": 1}, "on_each_pair's_order": {"agree": 12, "disagree": 0, "too_close_to_tell": 3}, "mean_difference": 0.282, "mean_absolute_difference_as_percent_of_the_mean_size": 121.6, "mean_absolute_difference_in_changes_between_members_as_percent_of_their_mean_size": 7.2}}}]}